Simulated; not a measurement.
{"formula": "C17H12BrCl4NO2", "space_group": "P2_1", "property": "electric field gradients and quadrupole couplings", "method": {"name": "r²SCAN+rVV10", "program": "dft", "known_error": "In our tests on 74 crystals, 83 quadrupole couplings of various elements lay typically 10% from the measured ones, and within 25% four times in five, though small ones can be far off."}, "notes": ["The gradients are for atoms at rest. Vzz is the tensor's principal value of largest size. A coupling is the size of eQVzz/h, for the isotope's tabulated quadrupole moment Q (Stone, IAEA, INDC(NDS)-0833, 2021). A site's number counts its element's sites in the structure's order.", "Our tests had no ²H, and no ¹⁴N in a molecule. Where water or a CH₃, NH₃ or NH₄ group turns, a measured coupling is an average, and can be far smaller.", "The remaining notes are on the crystal's structure and ground state.", "In a crystal of molecules, the gap in r²SCAN+rVV10 was typically 35 to 45% narrower than by G₀W₀ in our tests."], "caution": "Some of these results are doubtful; see the notes after them.", "values": {"sites": {"C1": {"Vzz_1e21_V_per_m2": 2.1, "asymmetry": 0.75}, "C2": {"Vzz_1e21_V_per_m2": 2.48, "asymmetry": 0.2}, "C3": {"Vzz_1e21_V_per_m2": 2.55, "asymmetry": 0.41}, "C4": {"Vzz_1e21_V_per_m2": 2.97, "asymmetry": 0.02}, "C5": {"Vzz_1e21_V_per_m2": 3.5, "asymmetry": 0.04}, "C6": {"Vzz_1e21_V_per_m2": 2.19, "asymmetry": 0.23}, "C7": {"Vzz_1e21_V_per_m2": 4.15, "asymmetry": 0.71}, "C8": {"Vzz_1e21_V_per_m2": -3.29, "asymmetry": 0.06}, "C9": {"Vzz_1e21_V_per_m2": 1.86, "asymmetry": 0.95}, "C10": {"Vzz_1e21_V_per_m2": 2.63, "asymmetry": 0.72}, "C11": {"Vzz_1e21_V_per_m2": -3.64, "asymmetry": 0.82}, "C12": {"Vzz_1e21_V_per_m2": 2.91, "asymmetry": 0.1}, "C13": {"Vzz_1e21_V_per_m2": 2.69, "asymmetry": 0.33}, "C14": {"Vzz_1e21_V_per_m2": -3.36, "asymmetry": 0.46}, "C15": {"Vzz_1e21_V_per_m2": 1.9, "asymmetry": 0.49}, "C16": {"Vzz_1e21_V_per_m2": 2.55, "asymmetry": 0.22}, "C17": {"Vzz_1e21_V_per_m2": -2.84, "asymmetry": 0.52}, "H1": {"Vzz_1e21_V_per_m2": 2.85, "asymmetry": 0.06, "isotope": "2H", "quadrupole_coupling_size_MHz": 0.197, "highest_NQR_line_MHz": 0.151}, "H2": {"Vzz_1e21_V_per_m2": 2.92, "asymmetry": 0.07, "isotope": "2H", "quadrupole_coupling_size_MHz": 0.202, "highest_NQR_line_MHz": 0.154}, "H3": {"Vzz_1e21_V_per_m2": 2.8, "asymmetry": 0.09, "isotope": "2H", "quadrupole_coupling_size_MHz": 0.194, "highest_NQR_line_MHz": 0.15}, "H4": {"Vzz_1e21_V_per_m2": 2.8, "asymmetry": 0.08, "isotope": "2H", "quadrupole_coupling_size_MHz": 0.194, "highest_NQR_line_MHz": 0.149}, "H5": {"Vzz_1e21_V_per_m2": 2.65, "asymmetry": 0.07, "isotope": "2H", "quadrupole_coupling_size_MHz": 0.183, "highest_NQR_line_MHz": 0.141}, "H6": {"Vzz_1e21_V_per_m2": 2.61, "asymmetry": 0.06, "isotope": "2H", "quadrupole_coupling_size_MHz": 0.18, "highest_NQR_line_MHz": 0.138}, "H7": {"Vzz_1e21_V_per_m2": 2.82, "asymmetry": 0.06, "isotope": "2H", "quadrupole_coupling_size_MHz": 0.195, "highest_NQR_line_MHz": 0.149}, "H8": {"Vzz_1e21_V_per_m2": 2.83, "asymmetry": 0.07, "isotope": "2H", "quadrupole_coupling_size_MHz": 0.196, "highest_NQR_line_MHz": 0.15}, "H9": {"Vzz_1e21_V_per_m2": 2.84, "asymmetry": 0.06, "isotope": "2H", "quadrupole_coupling_size_MHz": 0.196, "highest_NQR_line_MHz": 0.15}, "H10": {"Vzz_1e21_V_per_m2": 2.81, "asymmetry": 0.07, "isotope": "2H", "quadrupole_coupling_size_MHz": 0.194, "highest_NQR_line_MHz": 0.149}, "H11": {"Vzz_1e21_V_per_m2": 2.87, "asymmetry": 0.07, "isotope": "2H", "quadrupole_coupling_size_MHz": 0.198, "highest_NQR_line_MHz": 0.152}, "H12": {"Vzz_1e21_V_per_m2": 2.89, "asymmetry": 0.05, "isotope": "2H", "quadrupole_coupling_size_MHz": 0.199, "highest_NQR_line_MHz": 0.152}, "O1": {"Vzz_1e21_V_per_m2": 16.4, "asymmetry": 0.35, "isotope": "17O", "quadrupole_coupling_size_MHz": 10.2, "highest_NQR_line_MHz": 2.98}, "O2": {"Vzz_1e21_V_per_m2": -13.6, "asymmetry": 0.08, "isotope": "17O", "quadrupole_coupling_size_MHz": 8.44, "highest_NQR_line_MHz": 2.53}, "N": {"Vzz_1e21_V_per_m2": -9.49, "asymmetry": 0.18, "isotope": "14N", "quadrupole_coupling_size_MHz": 4.69, "highest_NQR_line_MHz": 3.73}, "Br": {"Vzz_1e21_V_per_m2": 74.5, "asymmetry": 0.12, "isotope": "79Br", "quadrupole_coupling_size_MHz": 556, "highest_NQR_line_MHz": 279}, "Cl1": {"Vzz_1e21_V_per_m2": 39.1, "asymmetry": 0.05, "Vzz_axis": "towards a neighbouring C", "isotope": "35Cl", "quadrupole_coupling_size_MHz": 77.3, "highest_NQR_line_MHz": 38.7}, "Cl2": {"Vzz_1e21_V_per_m2": 38.3, "asymmetry": 0.03, "Vzz_axis": "towards a neighbouring C", "isotope": "35Cl", "quadrupole_coupling_size_MHz": 75.7, "highest_NQR_line_MHz": 37.8}, "Cl3": {"Vzz_1e21_V_per_m2": 39.0, "asymmetry": 0.03, "Vzz_axis": "towards a neighbouring C", "isotope": "35Cl", "quadrupole_coupling_size_MHz": 77.1, "highest_NQR_line_MHz": 38.5}, "Cl4": {"Vzz_1e21_V_per_m2": 33.9, "asymmetry": 0.17, "Vzz_axis": "towards a neighbouring C", "isotope": "35Cl", "quadrupole_coupling_size_MHz": 67.0, "highest_NQR_line_MHz": 33.7}}}, "structure": {"cell": {"a": 5.882, "b": 9.227, "c": 16.504, "beta": 96.02}, "sites": [["C", "2a", 0.0111, 0, 0.229], ["C", "2a", 0.0492, 0.7392, 0.2208], ["C", "2a", 0.0532, 0.2423, 0.098], ["C", "2a", 0.0802, 0.3645, 0.7929], ["C", "2a", 0.0959, 0.1192, 0.0525], ["C", "2a", 0.1201, 0.7494, 0.8438], ["C", "2a", 0.1215, 0.6737, 0.5556], ["C", "2a", 0.1157, 0.2163, 0.483], ["C", "2a", 0.1368, 0.6314, 0.7772], ["C", "2a", 0.1805, 0.3661, 0.0849], ["C", "2a", 0.1951, 0.6955, 0.6992], ["C", "2a", 0.2371, 0.0085, 0.2642], ["C", "2a", 0.2611, 0.1234, 0.9987], ["C", "2a", 0.2723, 0.7503, 0.257], ["C", "2a", 0.32, 0.6499, 0.8475], ["C", "2a", 0.3682, 0.8844, 0.2788], ["C", "2a", 0.3789, 0.253, 0.9931], ["H", "2a", -0.0012, 0.5198, 0.9413], ["H", "2a", 0.026, 0.1343, 0.7945], ["H", "2a", 0.1501, 0.8572, 0.8209], ["H", "2a", 0.1535, 0.4658, 0.1176], ["H", "2a", 0.1874, 0.5885, 0.5188], ["H", "2a", 0.2325, 0.7686, 0.5585], ["H", "2a", 0.2564, 0.3554, 0.8193], ["H", "2a", 0.3052, 0.0294, 0.9645], ["H", "2a", 0.3316, 0.5652, 0.8932], ["H", "2a", 0.3088, 0.1132, 0.283], ["H", "2a", 0.4583, 0.3911, 0.6921], ["H", "2a", 0.4808, 0.6953, 0.8334], ["O", "2a", 0.1037, 0.617, 0.6346], ["O", "2a", 0.3121, 0.8019, 0.6936], ["N", "2a", 0.3405, 0.3723, 0.0332], ["Br", "2a", 0.447, 0.5791, 0.277], ["Cl", "2a", 0.0837, 0.2809, 0.5823], ["Cl", "2a", 0.2321, 0.3535, 0.423], ["Cl", "2a", 0.3058, 0.0653, 0.4898], ["Cl", "2a", 0.4016, 0.7607, 0.0702]], "relaxed_in": "r²SCAN+rVV10", "starting_structure": "a measured one from the Crystallography Open Database"}, "ground_state": {"method": "r²SCAN+rVV10", "program": "dft", "energy_above_hull_meV_per_atom": 304, "magnetic_order": "none"}, "notes_on_the_results": {"notes": ["By Löwdin's projections, Cl1's p orbital along the axis of Vzz holds 1.22 electrons, and the two across it 1.94 each on average; Cl2's p orbital along the axis of Vzz holds 1.24 electrons, and the two across it 1.94 each on average; Cl3's p orbital along the axis of Vzz holds 1.24 electrons, and the two across it 1.95 each on average. These counts move charge from anions to cations, so they compare only between sites with like neighbours, and to about 0.03 electron. In our tests such counts followed large changes of a gradient, but not always those of about 10%.", "Where the asymmetry is near 1, Vzz's sign and axis say little."]}, "run_times": {"this_property": ["r²SCAN+rVV10 single point with electric field gradients (74 atoms, 48 k-points): 74 s on 16 vCPUs (Intel Xeon).", "r²SCAN+rVV10 single point (74 atoms, 48 k-points): 2.6 min on 16 vCPUs (Intel Xeon).", "Together these used 62 vCPU-minutes."]}}